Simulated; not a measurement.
{"formula": "Na2Pb3Br8", "space_group": "C2/m", "property": "band gap under pressure", "method": {"name": "r²SCAN+rVV10, from cells of slightly less and more volume with the shape and atoms relaxed, at 0 K", "program": "dft", "known_error": "In our tests of r²SCAN on nine mostly stiff crystals without moments, the gap's dE/d ln V was on average 1.0 eV from the measured one and its dE/dP 7 meV per GPa, though a soft crystal's error per GPa can be many times that."}, "notes": ["The slopes leave out spin–orbit coupling, which can change them.", "The remaining notes are on the crystal's structure and ground state.", "Without spin–orbit coupling, the gap in r²SCAN+rVV10 of a halide of Tl or Pb is typically about 10% too narrow.", "With spin–orbit coupling a gap in r²SCAN+rVV10 is usually too narrow, so it needn't be nearer the real one than the gap without."], "caution": "Some of these results are doubtful; see the notes after them.", "structure": {"cell": {"a": 13.55, "b": 8.687, "c": 7.422, "beta": 91.28}, "sites": [["Na", "4i", 0.2793, 0, 0.989], ["Pb", "2a", 0, 0, 0], ["Pb", "4h", 0, 0.2531, 0.5], ["Br", "4i", 0.1347, 0, 0.3278], ["Br", "4i", 0.3784, 0, 0.6498], ["Br", "8j", 0.1342, 0.2347, 0.8334]], "relaxed_in": "r²SCAN+rVV10", "starting_structure": "a calculated one from the Alexandria database"}, "values": {"gap_slope_with_pressure_meV_per_GPa": -38.0, "gap_slope_with_log_volume_eV": 0.7, "least_direct_gap_slope_with_log_volume_eV": 0.7, "hydrostatic_bulk_modulus_GPa": 18.5}, "ground_state": {"method": "r²SCAN+rVV10", "program": "dft", "energy_above_hull_meV_per_atom": 49, "band_gap_eV": 3.36, "band_gap_with_spin_orbit_eV": 2.8, "magnetic_order": "none"}, "notes_on_the_results": {"notes": ["With 2% less and more volume (steps of 0.02 in ln V), and the shape and atoms relaxed, the pressure changes by +0.40 and −0.34 GPa, which is a bulk modulus of 18.5 GPa. Each 1% of volume changes a by 0.46%, b by 0.27% and c by 0.27%, and the angles too.", "The r²SCAN+rVV10 gap changes by −15 meV when squeezed and by +13 meV when stretched, so dE/d ln V is 0.70 eV and dE/dP is −38.0 meV per GPa.", "The gap stays direct, so the least direct gap has nearly the same slope.", "A slope of under 1 eV in the volume is within the method's error, so even its sign is unsure.", "The remaining notes are on the crystal's structure and ground state.", "The crystal's relaxation moved far from the starting structure."]}, "run_times": {"this_property": ["r²SCAN+rVV10 relaxation in a fixed cell, 9 runs (13 atoms, 90 k-points): from 9 s (2 steps) to 31 s (4 steps) on 16 vCPUs, summing to 3.2 min.", "r²SCAN+rVV10 single point with band energies, 3 runs (13 atoms, 24 k-points): from 5 s (bands at 31 k-points) to 8 s (bands at 34 k-points) on 16 vCPUs, summing to 18 s.", "Together these used 55 vCPU-minutes."]}}